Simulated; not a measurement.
{"formula": "Ca2OClF", "space_group": "C2/m", "property": "spin–orbit splittings at the band edges", "method": {"name": "r²SCAN with spin–orbit coupling", "program": "dft", "known_error": "In our tests on 11 semiconductors with no atom heavier than tellurium, r²SCAN's split-off energies were typically 5% under the measured ones (in Carrier and Wei, arXiv:cond-mat/0403409), while its gaps are usually too narrow, and its spin splittings have had only one test against measurement (Sakano et al., arXiv:1205.3005)."}, "notes": ["The bands, and so the gap, were made self-consistent with spin–orbit coupling, with no atom moved.", "The crystal has an inversion, which with time reversal keeps every level twofold, so no band's spins are split.", "Coordinates of k are in the reciprocal axes of the conventional cell.", "The remaining notes are on the crystal's structure and ground state.", "The gap in r²SCAN is typically 20 to 30% too narrow, by our tests."], "values": {"r²SCAN_gap_without_the_coupling_eV": 4.49, "r²SCAN_gap_with_the_coupling_eV": 4.49, "valence_top_at": "near k = (0.92, 0.42, −0.5)", "conduction_bottom_at": "Γ", "valence_spin_splitting_meV": 0, "valence_spin_splitting_coefficient_α_eV_Å": 0, "conduction_spin_splitting_meV": 0, "conduction_spin_splitting_coefficient_α_eV_Å": 0}, "structure": {"cell": {"a": 13.116, "b": 3.865, "c": 9.408, "beta": 128.79}, "sites": [["Ca", "4i", 0.069, 0, 0.3128], ["Ca", "4i", 0.3182, 0, 0.9368], ["O", "4i", 0.1339, 0, 0.9101], ["Cl", "4i", 0.3259, 0, 0.3995], ["F", "4i", 0.4288, 0, 0.8121]], "relaxed_in": "r²SCAN", "starting_structure": "a calculated one from the Alexandria database"}, "ground_state": {"method": "r²SCAN", "program": "dft", "energy_above_hull_meV_per_atom": 67, "magnetic_order": "none"}, "notes_on_the_results": {"notes": ["Without the coupling, neither edge is a threefold level that lies clear of the other bands, so no split-off energy is given."]}, "run_times": {"this_property": ["r²SCAN+SOC single point with band energies (10 atoms, 48 k-points, with a search for the band edges over many further k-points): 15 s on 16 vCPUs (Intel Xeon)."]}}